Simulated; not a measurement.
{"film": "amorphous Si₂N₂O", "guest": "Ir", "charge": "0", "method": "Plane-wave PAW DFT in our DFT code, at Γ, in fixed periodic cells with one added atom of the guest. Many starts were proposed by a learned potential, and r²SCAN found every structure here, with a cutoff of 330 eV, coarse grids and a held total spin. Energies are single points at those structures, with a free spin and the program's search for lower electronic states, in r²SCAN, r²SCAN+rVV10 and PBEsol at 570 eV, and in HSE06 and DD-PBE0 at 510 eV. (The cutoffs are smooth, and the program's warnings quote their upper ends, 10% higher.) Another method may prefer another site, spin or path than r²SCAN's. DD-PBE0 is PBE0 with 1/ε∞ of exact exchange, here 0.3. A full shell with a wide gap was tested for a magnetic state only in r²SCAN. There is no spin–orbit coupling, and no thermal or zero-point term. A cell's highest filled and lowest empty Kohn–Sham levels are given where they lie at the guest, shifted for its images, which can put them outside the gap.", "cells": "The film is modelled by 6 periodic cells, with no surface, which were chosen from 32 for a low energy, a wide gap and few dangling bonds. First the learned potential PET-MAD-S 1.6 quenched 1 from the melt at a median rate of about 60 K/ps, with springs to keep hot anions from pairing; learned NEP potentials quenched 5 from the melt at a median rate of about 4 K/ps and a chosen density, with springs against gas molecules, and the learned PET-MAD-S 1.6 annealed those. r²SCAN, in an earlier build of our DFT code, then aged each by keeping whichever of over 100 local disturbances lowered it, and r²SCAN+rVV10 relaxed it to zero stress. This record uses 3 of them.", "check_against_measurements": "This film and charge haven't been checked. In the method's main check, which it missed, singly charged ions' barriers in SiO₂ and As₂Se₃ were about a quarter too low. Six looser comparisons were from 56% too low to 31% too high, and four disputed or doubtful measurements were missed by factors of 2 to 9.", "known_errors": "Cells' barriers scatter by a median 21% of their mean. A missed chain leaves a barrier too high, and a missed site too low. Searched twice as hard from another seed, 11 barriers under 2.8 eV moved by a mean of 7% (37% at worst). Higher ones are usually too high: 11 moved by a mean of 12% (39% at worst), mostly downwards. The RPA, at r²SCAN's structures, differed from 113 full shells' barriers by a mean of 4%, and VASP's r²SCAN from 14 barriers by 1%. In cells four times as large, 9 barriers at charge +1 moved by a mean of 1.4%, and 3 other saddles weren't found again. Real films have rarer and deeper traps, and other defects, than a few small cells do.", "film_alone": {"atoms_in_a_cell": {"N": 44, "O": 22, "Si": 44}, "density_g_per_cm3": 2.84, "r²SCAN_permittivity_at_Γ_as_a_median_of_three_cells": {"static": 6.3, "optical": 3.3}, "gap_at_Γ_eV": {"r²SCAN": 3.74, "r²SCAN+rVV10": 3.68, "PBEsol": 3.19, "HSE06": 4.68, "DD-PBE0": 5.89}, "flaws_summed_over_these_cells": {"O with 3 bonds": 1, "Si with 5 bonds": 1, "N with 4 bonds": 1, "N with 2 bonds": 1}}, "definitions": "A cell's barrier is the highest top on the lowest chain of hops found that takes the guest from its lowest site to a site at least 10 Å away, and counts from the lowest site. The search, in r²SCAN, pulled the guest from the low sites in many directions, ran elastic bands between some of them, converged the saddles that mattered, and relaxed to both sides of each. The other methods were run only at the first site and r²SCAN's one or two highest tops, so they can miss their own highest. It's that atom's own barrier, with no field and no other defect. The charge is the whole cell's, and the barrier has no correction for its images. The film's strain energy is that of its atoms as they stand, with the guest taken away, over the untouched film. Its lasting change compares the last site with the first, each emptied and relaxed. Two of the film's atoms count as bonded up to 0.33 Å over their covalent radii's sum, unless both are Si, Ge, B or P and they share two or more N, O or C neighbours. A bond is listed as broken or made only if their distance also changes by over 0.5 Å, and a metal's contacts with metals, Si or Ge aren't listed.", "this_charge's_mean_energy_over_the_stablest_at_mid-gap_eV": {"r²SCAN": 0.32, "HSE06": 0.15}, "mean_barrier_eV": {"r²SCAN": 3.61, "r²SCAN+rVV10": 3.57, "PBEsol": 3.56, "HSE06": 3.59, "DD-PBE0": 3.62}, "methods_spread_percent_of_r²SCAN's": 2, "methods_agree_on_the_cells'_order": true, "rates": {"about": "log₁₀ of the rate a second of such a move, from each method's mean barrier, with an assumed prefactor of 10¹³ a second, no field, and the film and the charge unchanged. An error of 0.2 eV is 1.5 powers of ten at 400 °C.", "100 °C": {"r²SCAN": -35.8, "r²SCAN+rVV10": -35.2, "PBEsol": -35.1, "HSE06": -35.5, "DD-PBE0": -35.9, "r²SCAN's_slowest_and_fastest_cells": [-45.5, -22.2]}, "400 °C": {"r²SCAN": -14.0, "r²SCAN+rVV10": -13.7, "PBEsol": -13.7, "HSE06": -13.9, "DD-PBE0": -14.1, "r²SCAN's_slowest_and_fastest_cells": [-19.4, -6.5]}}, "by_cell": {"cell 1": {"search": "10 paths that a learned potential proposed, 426 pulls (40 of them drawing together atoms of the film that had lost a bond) and 22 bands met 138 sites and 52 converged saddles, in 14,049 force calls, of which the last 7,260 gained little or nothing.", "barrier_eV": {"r²SCAN": 3.88, "r²SCAN+rVV10": 3.83, "PBEsol": 3.9, "HSE06": 3.79, "DD-PBE0": 3.82, "r²SCAN in VASP 6.6.1": 3.92}, "r²SCAN": {"lowest_site": {"film's_bonds_changed": {"broken": {"Si–N": 2}}, "neighbours_Å": "N 1.96, N 2.12, Si 2.23, Si 2.50", "guest's_Bader_charge_e": -0.28, "cell's_moment_μB": 1.0, "guest's_Hirshfeld_moment_μB": 0.58, "highest_filled_level": {"over_the_film's_valence_edge_eV": 0.46, "share_on_the_guest": 0.4}, "lowest_empty_level": {"over_the_film's_valence_edge_eV": 1.71, "share_on_the_guest": 0.53}, "film's_strain_energy_eV": 4.66, "atoms_within_3.6_Å_of_the_guest_xyz": "N 1.68 1.01 0.07; N -1.95 -0.07 0.82; Si -1.18 1.40 -1.28; Si 1.52 -0.24 -1.98; O -0.18 0.27 2.80; N 1.33 -1.90 1.73; N 0.05 2.55 -1.43; Si -1.64 -0.44 2.47; O -1.65 0.44 -2.53; Si 1.38 2.75 -0.33; Si 2.97 0.52 1.13; Si 1.16 -0.66 2.98; O 2.15 -1.74 -1.80; Si -3.13 1.15 0.66; N -2.54 2.25 -0.59; N -1.33 -2.10 2.54"}, "highest_top": {"distance_from_the_lowest_site_Å": 3.2, "film's_bonds_changed_since_then": {"made": {"Si–N": 2}}, "neighbours_Å": "N 2.21, O 2.29, O 2.47, Si 2.55, Si 2.89", "guest's_Bader_charge_e": 0.07, "cell's_moment_μB": 1.0, "guest's_Hirshfeld_moment_μB": 0.91, "highest_filled_level": {"over_the_film's_valence_edge_eV": 2.05, "share_on_the_guest": 0.68}, "lowest_empty_level": {"over_the_film's_valence_edge_eV": 3.55, "share_on_the_guest": 0.74}, "film's_strain_energy_eV": 1.49, "atoms_within_3.6_Å_of_the_guest_xyz": "N -2.19 -0.20 0.18; O 1.01 -1.97 0.59; O 2.28 0.70 -0.64; Si -0.55 -2.48 0.22; O 0.27 2.60 1.05; N -1.13 -2.21 -1.47; Si -0.34 -0.99 -2.69; Si -2.33 -1.01 -1.39; N -1.63 2.31 -0.96; Si -2.72 1.41 -0.01; N -1.78 0.07 -2.65; Si 2.31 0.28 -2.29; N 0.89 0.13 -3.20; N -1.80 -2.38 1.60; Si -0.67 3.39 -0.01; Si -2.92 -1.07 1.52"}, "hops": [{"top_eV": 3.88, "neighbours_at_the_top_Å": "N 2.21, O 2.29, O 2.47, Si 2.55, Si 2.89", "next_site_eV": 3.46, "neighbours_there_Å": "N 2.05, Si 2.33, O 2.44", "guest_moves_Å": 3.7, "film's_largest_move_Å": 0.6, "lesser_sites_passed": 2}, {"top_eV": 3.8, "neighbours_at_the_top_Å": "O 2.10, Si 2.30, N 2.52, O 2.60", "next_site_eV": 2.65, "neighbours_there_Å": "O 2.05, O 2.18, Si 2.32, N 2.33", "guest_moves_Å": 2.8, "film's_largest_move_Å": 0.5, "lesser_sites_passed": 2}, {"top_eV": 3.83, "neighbours_at_the_top_Å": "O 2.27, N 2.32, O 2.33, Si 3.05", "next_site_eV": 1.87, "neighbours_there_Å": "N 1.96, N 2.12, Si 2.24, Si 2.43", "guest_moves_Å": 3.4, "film's_largest_move_Å": 0.6, "lesser_sites_passed": 5}, {"top_eV": 3.56, "neighbours_at_the_top_Å": "N 2.12, Si 2.27, O 2.31, Si 2.34, Si 2.38, N 2.40, N 2.40", "next_site_eV": 1.83, "neighbours_there_Å": "N 2.05, N 2.18, Si 2.19, N 2.54, O 2.59, O 2.64", "guest_moves_Å": 2.9, "film's_largest_move_Å": 0.6}, {"top_eV": 2.7, "neighbours_at_the_top_Å": "N 2.00, Si 2.16, N 2.43, N 2.48, N 2.62", "next_site_eV": 1.91, "neighbours_there_Å": "N 2.00, Si 2.18, N 2.18, N 2.41, Si 2.44, N 2.55", "guest_moves_Å": 1.6, "film's_largest_move_Å": 0.6}], "film's_bonds_changed_at_the_end": {"broken": {"Si–N": 1}, "made": {"Si–N": 2}}, "lasting_change_in_the_film_eV": 0.0}}, "cell 2": {"search": "195 pulls and 14 bands met 83 sites and 18 converged saddles, in 7,015 force calls, of which the last 3,786 gained little or nothing.", "barrier_eV": {"r²SCAN": 2.61, "r²SCAN+rVV10": 2.55, "PBEsol": 2.31, "HSE06": 2.72, "DD-PBE0": 2.82}, "r²SCAN": {"lowest_site": {"film's_bonds_changed": {"broken": {"Si–N": 1}}, "neighbours_Å": "N 2.09, Si 2.20, N 2.29, O 2.43", "guest's_Bader_charge_e": -0.26, "cell's_moment_μB": 1.0, "guest's_Hirshfeld_moment_μB": 0.81, "highest_filled_level": {"over_the_film's_valence_edge_eV": 1.07, "share_on_the_guest": 0.6}, "lowest_empty_level": {"over_the_film's_valence_edge_eV": 2.52, "share_on_the_guest": 0.7}, "film's_strain_energy_eV": 1.99, "atoms_within_3.6_Å_of_the_guest_xyz": "N 1.20 -1.29 1.12; Si 1.97 0.49 -0.85; N -1.18 1.06 -1.65; O -0.87 -1.83 -1.34; O -1.48 1.20 1.98; Si -1.66 -0.62 -2.14; Si 0.07 -2.05 2.06; N 1.57 0.81 -2.54; N 2.47 1.94 0.06; Si 0.15 1.83 -2.60; O -1.27 -1.27 2.63; O 0.40 3.09 1.08; N 3.18 -0.73 -0.59; Si 2.67 -1.96 0.52; Si -1.56 -2.98 -0.42; N -0.76 -3.24 1.07; Si -0.87 2.73 2.00; Si -2.95 1.34 -1.36; Si 1.35 3.26 -0.22; N -3.20 -0.37 -1.52"}, "highest_top": {"distance_from_the_lowest_site_Å": 3.7, "film's_bonds_changed_since_then": {"made": {"Si–N": 1}}, "neighbours_Å": "N 2.18, O 2.36, N 2.38, Si 2.62", "guest's_Bader_charge_e": -0.01, "cell's_moment_μB": 1.0, "guest's_Hirshfeld_moment_μB": 0.81, "highest_filled_level": {"over_the_film's_valence_edge_eV": 1.51, "share_on_the_guest": 0.83}, "lowest_empty_level": {"over_the_film's_valence_edge_eV": 3.08, "share_on_the_guest": 0.66}, "film's_strain_energy_eV": 1.51, "atoms_within_3.6_Å_of_the_guest_xyz": "N -1.87 -0.47 1.01; O 2.03 -0.84 -0.86; N -1.31 1.96 0.33; Si -1.70 1.46 -1.36; Si 2.28 0.55 -1.79; Si -2.13 1.17 1.68; O 2.34 1.69 -0.64; Si -2.89 -0.96 -0.25; O -2.72 0.14 -1.41; N 0.10 -1.82 2.53; Si -1.42 -1.08 2.56; O -2.26 -2.31 -0.86; Si -0.82 -2.88 -1.49; O -0.72 2.11 -2.50; O 2.12 0.07 2.61; N -1.28 0.61 3.11; Si 0.70 -3.06 1.42; N 0.30 -2.21 -2.67; N 1.26 0.64 -3.22"}, "hops": [{"top_eV": 0.72, "top_is": "the highest point of a pull or a band, as no saddle converged", "neighbours_at_the_top_Å": "N 1.99, Si 2.23, O 2.43", "next_site_eV": 0.03, "neighbours_there_Å": "N 2.02, Si 2.20, N 2.25", "guest_moves_Å": 0.1, "film's_largest_move_Å": 0.3}, {"top_eV": 2.11, "neighbours_at_the_top_Å": "N 2.15, Si 2.19, O 2.41, N 2.49, O 2.65", "next_site_eV": 1.17, "neighbours_there_Å": "N 2.14, O 2.19, Si 2.48, N 2.51, Si 2.62", "guest_moves_Å": 3.6, "film's_largest_move_Å": 0.5, "lesser_sites_passed": 1}, {"top_eV": 2.61, "neighbours_at_the_top_Å": "N 2.18, O 2.36, N 2.38, Si 2.62", "next_site_eV": 1.42, "neighbours_there_Å": "O 2.02, N 2.03, Si 2.46", "guest_moves_Å": 2.6, "film's_largest_move_Å": 0.6, "lesser_sites_passed": 1}, {"top_eV": 2.22, "neighbours_at_the_top_Å": "N 2.20, Si 2.29, N 2.33, Si 2.46, O 2.64", "next_site_eV": 1.34, "neighbours_there_Å": "N 2.03, Si 2.21, N 2.24, N 2.37, N 2.68", "guest_moves_Å": 3.4, "film's_largest_move_Å": 0.7, "lesser_sites_passed": 2}, {"top_eV": 2.53, "neighbours_at_the_top_Å": "N 2.04, Si 2.30, O 2.32, N 2.50, Si 2.72, Si 2.74", "next_site_eV": 1.22, "neighbours_there_Å": "N 1.87, O 2.04, Si 2.21", "guest_moves_Å": 3.5, "film's_largest_move_Å": 0.7, "lesser_sites_passed": 1}, {"top_eV": 2.36, "neighbours_at_the_top_Å": "N 2.13, Si 2.47, N 2.49", "next_site_eV": 2.11, "neighbours_there_Å": "N 2.25, O 2.26, Si 2.42", "guest_moves_Å": 2.3, "film's_largest_move_Å": 0.5, "lesser_sites_passed": 1}], "film's_bonds_changed_at_the_end": {"made": {"Si–N": 1}}, "lasting_change_in_the_film_eV": 0.0}}, "cell 3": {"search": "11 paths that a learned potential proposed, 879 pulls (297 of them drawing together atoms of the film that had lost a bond) and 18 bands met 234 sites and 85 converged saddles, in 25,320 force calls, of which the last 7,450 gained little or nothing.", "barrier_eV": {"r²SCAN": 4.33, "r²SCAN+rVV10": 4.33, "PBEsol": 4.46, "HSE06": 4.26, "DD-PBE0": 4.21}, "r²SCAN": {"lowest_site": {"film's_bonds_changed": {"broken": {"Si–N": 4, "Si–O": 2}, "made": {"Si–N": 3, "Si–O": 1}}, "neighbours_Å": "N 1.89, N 2.06, Si 2.27, O 2.29, Si 2.31", "guest's_Bader_charge_e": -0.55, "cell's_moment_μB": 1.0, "guest's_Hirshfeld_moment_μB": 0.48, "highest_filled_level": {"over_the_film's_valence_edge_eV": -0.02, "share_on_the_guest": 0.38}, "lowest_empty_level": {"over_the_film's_valence_edge_eV": 1.04, "share_on_the_guest": 0.43}, "film's_strain_energy_eV": 4.98, "atoms_within_3.6_Å_of_the_guest_xyz": "N 1.73 0.67 -0.33; N -1.23 -1.62 0.29; Si -1.45 1.71 0.41; O 0.65 -1.09 -1.91; Si -0.24 0.44 2.26; Si 1.40 1.34 -1.91; Si -0.16 -2.36 1.39; N -1.88 0.91 1.87; N 0.35 -1.21 2.62; Si 1.03 -2.52 -1.36; Si -1.79 -2.16 -1.20; N 1.16 -2.83 0.33; Si 2.69 1.23 0.96; O -0.59 3.07 0.70; N 0.22 1.04 -3.12; O 0.99 2.84 -1.42; N -1.94 -1.16 -2.60; Si 0.86 3.43 0.06; O -2.69 2.27 -0.48"}, "highest_top": {"distance_from_the_lowest_site_Å": 7.2, "film's_bonds_changed_since_then": {"broken": {"Si–N": 4, "Si–O": 1}, "made": {"Si–N": 4, "Si–O": 2}}, "neighbours_Å": "N 2.09, N 2.13, Si 2.13, N 2.33, O 2.46", "guest's_Bader_charge_e": -0.36, "cell's_moment_μB": 1.0, "guest's_Hirshfeld_moment_μB": 0.64, "highest_filled_level": {"over_the_film's_valence_edge_eV": 1.69, "share_on_the_guest": 0.49}, "lowest_empty_level": {"over_the_film's_valence_edge_eV": 3.03, "share_on_the_guest": 0.55}, "film's_strain_energy_eV": 3.69, "atoms_within_3.6_Å_of_the_guest_xyz": "N -0.90 0.21 -1.87; N -1.29 1.64 0.43; Si 1.39 -1.04 -1.23; N 1.97 -1.17 0.42; O 0.09 -0.20 2.46; Si -1.41 1.68 -1.23; Si 1.59 -0.76 2.10; O -1.84 -1.76 1.78; Si -1.25 -1.16 -2.75; Si -1.43 -0.63 2.89; O 2.07 -0.42 -2.53; Si 1.51 -2.86 0.75; O 1.15 -2.63 -1.70; Si -2.33 1.96 1.65; N -0.49 3.04 -1.72; N -0.03 -3.51 0.37; N -1.59 -2.64 -1.85"}, "hops": [{"top_eV": 3.74, "neighbours_at_the_top_Å": "N 2.10, Si 2.23, O 2.27, N 2.56, O 2.67", "next_site_eV": 2.72, "neighbours_there_Å": "N 2.09, Si 2.23, O 2.27, N 2.55", "guest_moves_Å": 3.1, "film's_largest_move_Å": 1.5, "lesser_sites_passed": 7}, {"top_eV": 3.67, "top_is": "the highest point of a pull or a band, as no saddle converged", "neighbours_at_the_top_Å": "O 2.08, Si 2.31, O 2.36, O 2.57", "next_site_eV": 2.89, "neighbours_there_Å": "O 2.08, N 2.15, Si 2.29, O 2.52, N 2.60", "guest_moves_Å": 2.1, "film's_largest_move_Å": 0.2, "lesser_sites_passed": 1}, {"top_eV": 4.07, "neighbours_at_the_top_Å": "N 2.13, Si 2.23, N 2.35, O 2.39", "next_site_eV": 2.58, "neighbours_there_Å": "N 1.99, N 2.19, Si 2.27, Si 2.50", "guest_moves_Å": 2.8, "film's_largest_move_Å": 1.1, "lesser_sites_passed": 4}, {"top_eV": 3.06, "neighbours_at_the_top_Å": "N 1.98, Si 2.26, Si 2.43, N 2.48, N 2.56", "next_site_eV": 1.37, "neighbours_there_Å": "N 1.98, N 2.34, Si 2.34, N 2.37, Si 2.38", "guest_moves_Å": 1.7, "film's_largest_move_Å": 0.9}, {"top_eV": 4.33, "neighbours_at_the_top_Å": "N 2.09, N 2.13, Si 2.13, N 2.33, O 2.46", "next_site_eV": 3.32, "neighbours_there_Å": "N 2.09, O 2.10, N 2.36, Si 2.53", "guest_moves_Å": 3.8, "film's_largest_move_Å": 1.0, "lesser_sites_passed": 4}, {"top_eV": 3.9, "neighbours_at_the_top_Å": "O 2.14, N 2.22, Si 2.33, N 2.51, N 2.62", "next_site_eV": 2.28, "neighbours_there_Å": "N 2.04, N 2.19, Si 2.26, O 2.36, Si 2.47", "guest_moves_Å": 2.4, "film's_largest_move_Å": 1.0, "lesser_sites_passed": 1}], "film's_bonds_changed_at_the_end": {"broken": {"Si–N": 4, "Si–O": 1}, "made": {"Si–N": 4, "Si–O": 2, "Si–Si": 1}}, "lasting_change_in_the_film_eV": -0.25}}}, "doubts": ["Some of these results are doubtful; see the notes after them."], "notes_on_the_results": {"doubts": ["At the lowest site in cell 3, the guest binds to or undoes a flaw of the cell's own (N with 2 bonds), which may hold some of the charge, and may be rarer in a real film."]}, "run_times": ["further relaxations at one charge, in r²SCAN at the searches' cutoff, in our DFT code, 3 runs (111 atoms): 95 to 125 s each on one H100.", "a stretch of the search for hops, in r²SCAN at the searches' cutoff, in our DFT code, 6 runs (111 atoms): 717 to 2,779 s each on one H100.", "searches for saddles and their ends with a learned potential, and not DFT, 4 runs (111 atoms): 316 to 502 s each on one shared H100.", "saddles from proposed paths, in r²SCAN at the searches' cutoff, in our DFT code, 2 runs (111 atoms): 285 to 390 s each on one H100.", "bands that could complete a lower chain, in r²SCAN at the searches' cutoff, in our DFT code, 3 runs (111 atoms): 36 to 130 s each on one H100.", "single points in r²SCAN, with the search for lower states, in our DFT code, 10 runs (110 to 111 atoms): 37 to 478 s each on 8 vCPUs (AMD EPYC, AMD EPYC 9755).", "single points in r²SCAN, then r²SCAN+rVV10, then PBEsol, with the search for lower states, in our DFT code, 8 runs (111 atoms): 155 to 435 s each on 8 vCPUs (AMD EPYC, AMD EPYC 9755, Intel Xeon).", "single points in HSE06, then DD-PBE0, with the search for lower states, in our DFT code, 8 runs (111 atoms): 24 to 33 s each on one H100.", "relaxations of the film with the guest taken out, in r²SCAN at the searches' cutoff, in our DFT code, 3 runs (110 atoms): 197 to 451 s each on 4 vCPUs (AMD EPYC 9755, Intel Xeon)."]}